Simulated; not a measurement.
{"formula": "RhP3O9", "space_group": "Cc", "property": "band gap under pressure", "method": {"name": "r²SCAN, from cells of slightly less and more volume with the shape and atoms relaxed, at 0 K", "program": "dft", "known_error": "In our tests of r²SCAN on nine mostly stiff crystals without moments, the gap's dE/d ln V was on average 1.0 eV from the measured one and its dE/dP 7 meV per GPa, though a soft crystal's error per GPa can be many times that."}, "notes": ["The remaining notes are on the crystal's structure and ground state.", "A crystal with this formula and space group has been made, but this one began from another, predicted structure, and needn't have the same arrangement of atoms.", "In our tests on compounds of Rh, Ir, Pd, Pt or Au with oxygen or a halogen, the gap in r²SCAN was typically 30 to 50% narrower than HSE06's, which may itself be too wide."], "caution": "Some of these results are doubtful; see the notes after them.", "structure": {"cell": {"a": 13.039, "b": 6.48, "c": 9.329, "beta": 126.49}, "sites": [["Rh", "4a", 0, 0.2409, 0], ["P", "4a", 0.1356, 0.1009, 0.8198], ["P", "4a", 0.2444, 0.45, 0.7397], ["P", "4a", 0.3629, 0.0876, 0.6782], ["O", "4a", 0.0228, 0.1119, 0.8239], ["O", "4a", 0.12, 0.0282, 0.1757], ["O", "4a", 0.1543, 0.4129, 0.0863], ["O", "4a", 0.1686, 0.3257, 0.7945], ["O", "4a", 0.2627, 0.0413, 0.0057], ["O", "4a", 0.2849, 0.2889, 0.6534], ["O", "4a", 0.3547, 0.4592, 0.4106], ["O", "4a", 0.391, 0.0232, 0.3381], ["O", "4a", 0.475, 0.1406, 0.6795]], "relaxed_in": "r²SCAN", "starting_structure": "a calculated one from the Alexandria database"}, "values": {"gap_slope_with_pressure_meV_per_GPa": null, "gap_slope_with_log_volume_eV": null, "least_direct_gap_slope_with_log_volume_eV": -3.2, "hydrostatic_bulk_modulus_GPa": 71.5}, "ground_state": {"method": "r²SCAN", "program": "dft", "energy_above_hull_meV_per_atom": 18, "band_gap_eV": 2.41, "magnetic_order": "none"}, "notes_on_the_results": {"notes": ["With 2% less and more volume (steps of 0.02 in ln V), and the shape and atoms relaxed, the pressure changes by +1.47 and −1.39 GPa, which is a bulk modulus of 71.5 GPa. Each 1% of volume changes a by 0.36%, b by 0.15% and c by 0.41%, and the angles too.", "The r²SCAN gap changes by +69 meV when squeezed and by −88 meV when stretched. Those make no single slope, as the bottom of the conduction bands moves to another k-point when squeezed. The squeezed side alone gives a dE/d ln V of −3.43 eV and the stretched side −4.39, and neither counts as a result.", "The least direct gap changes by +62 meV when squeezed and by −66 meV when stretched, so its dE/d ln V is −3.20 eV and its dE/dP is 44.7 meV per GPa.", "The remaining notes are on the crystal's structure and ground state.", "The crystal lies 18 meV per atom above another structure of this formula, one built by analogy with a form of IrP₃O₉, in space group P-1."]}, "run_times": {"this_property": ["r²SCAN relaxation in a fixed cell, 7 runs (26 atoms, 144 k-points): from 24 s (3 steps) to 1.9 min (6 steps) on 16 vCPUs, summing to 6.5 min.", "r²SCAN single point with band energies, 3 runs (26 atoms, 36 k-points): from 7 s (bands at 42 k-points) to 25 s (bands at 47 k-points) on 16 vCPUs, summing to 46 s.", "Together these used 1.9 vCPU-hours."]}}